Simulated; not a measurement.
{"film": "amorphous In–Si oxide (In:Si = 14:1)", "defect": "one H in an oxygen vacancy", "series": "Single H atoms in oxygen vacancies in amorphous In–Si oxide (In:Si = 14:1), from site to site", "method": "Plane-wave PAW DFT in our DFT code, at the one k-point (¼, ¼, ¼) and at the film's own fixed lattice. r²SCAN found the structures, with the middle of a smooth cutoff at 330 eV in the searches and then at 540 eV. HSE06, DD-PBE0 and HISS are single points at those structures, at 510 eV. DD-PBE0 has 1/ε∞ = 0.252 of exact exchange, by the film's calculated ε∞, and HISS is a double range-separated hybrid. An even number of electrons was relaxed without spin, and then tested for a lower magnetic state in r²SCAN, but in the hybrids only at saddles with a narrow gap. \"HSE06, relaxed\" is no single point, but has each structure converged again in HSE06. At each charge DFT relaxed starting structures about the site, and for a full shell that stayed there a learned potential proposed more. The lowest form at the site was taken, which needn't be the lowest in the cell. Where hops were searched, it then settled, step by step, into any lower minimum that it reaches with its electrons kept, either over less than 0.2 eV or, if that minimum is no hop away, by a way no higher than its lowest hop. Values are for the settled form unless they say otherwise. Only forms with the H on metal were searched, and a hydroxyl beside trapped electrons may lie lower, as one did by 1.1 eV in r²SCAN in a cell of amorphous SnO₂. Further electrons count as the defect's if a metal within 4.2 Å of the H has a good share of them, so their trap may be a new bond beside it. Some starts at −1 moved metals, an O or the H by 1 to 3 Å to make room for one, and how fast such a form arises is unknown. The learned potential followed up only the first round of those starts, and only where that gave a new or lower form. A formation energy has the Fermi level at the conduction edge, counts O from ½O₂ and H from ½H₂ at rest, and has Kumagai and Oba's correction for a charge's images. A level (q/q′) is the Fermi level at which those charges tie. Levels are counted from the same method's conduction edge in the perfect cell, with its atoms at rest, so a negative one is in the gap and a positive one in the band. That edge is at Γ, from a 2×2×2 mesh. Electrons that spread over more than a quarter of the atoms are the band's, and give no value. Atoms' shares and charges, lengths and harmonic wavenumbers are r²SCAN's. A free energy adds the ideal gas and three modes for each atom that comes or goes, and no other change in the film's vibrations or edges. To see whether the glass itself had relaxed, each full shell's form was undone, with any missing O put back in the best of up to 25 holes. A form one hop away wasn't, and may include such a gain. It's the end of one of the lowest few hops, and others may end lower. A metal counts as bonded to O and to H within 2.65 and 2.45 Å for In and 2.15 and 1.95 Å for Si. A bond to O is broken or made if it passes that by 0.15 Å on both sides. Coordinates are in Å from the O, the vacant site, the H or the middle of two H.", "film's_making": "The film is modelled by 6 cubic and periodic cells of 152 atoms, with no surface and no hydrogen of their own. They're fully oxidised (In at +3, Si at +4), so no cation dopes them, and they have no carriers. A learned potential cooled each from a melt, at 30 K/ps from 1,900 to 700 K, at no pressure. Its cations began mixed at random, and cells so small can't show whether they would separate. 1 more of this film's cells was dropped for beginning to crystallise. r²SCAN relaxed the cells to zero pressure, though a cube keeps a shear stress, mostly of 1 to 2 GPa, and aged them: it put a vacancy (neutral, and +2) or a proton at each O, or a hydride beside each metal atom, relaxed, undid that and relaxed again, and kept forms that were over 0.04 eV lower with no O–O or metal–metal bond. A wider search can still find lower ones. A sputtered or ALD film isn't made so, and its structure may differ.", "known_errors": "A random sample of defects was repeated, across some tens of amorphous oxides of In or Sn with various other cations. At the same structures, 34 r²SCAN levels differed in VASP by 0.03 eV, and 70 formation energies by 0.05 (root mean squares; 2 and 4% of the gap). From each method's conduction edge, 136 levels lay on average 0.53 eV higher in r²SCAN than in the RPA with G₀W₀'s edge, and 0.38 higher in HSE06 (20 and 14% of G₀W₀'s gap). DD-PBE0's and HISS's differed from the RPA's by 2 and 4% of it (root mean squares), though their gaps are 19 and 23% wider. None of those was a one-electron level, or that of a hydroxyl's own search. The following tests are of the same methods in amorphous In–Ga–Zn oxides, and not in this film. At 34 sites r²SCAN's search was repeated with twice the effort and another seed. Of their 60 forms, 49 kept their energy within 0.05 eV. Seven came out lower, by up to 0.4 eV (about 30% of r²SCAN's gap), and four higher, by up to 0.75. Forms in five compositions were relaxed again in cells eight times as large, in r²SCAN at the lower cutoff and with no new search. Some bare vacancies then gave their electrons to the band, and fell by 0.4 to 1.5 eV (30% of r²SCAN's gap or more), so the small cell can hold forms that a film wouldn't. They were all three neutral ones whose filled level lay within 0.3 eV of the conduction edge, three of 13 from there to 0.7, and seven of nine at +1 within 0.6, but none of 13 deeper forms. With electrons kept at the defect, 39 levels moved by 0.05 eV (root mean square; 4% of that gap), and 81 formation energies by 0.06, but 20 others, in which more than five atoms move over 0.5 Å, by 0.18 (15%). Those tests were made before starts that rearrange the film were added at −1. With about twice the starts, that form's energy then stayed within 0.05 eV at 11 of 16 sites, fell at two, by up to 0.7 eV (about half of r²SCAN's gap), and rose at three, by up to 0.5. In cells eight times as large, 20 forms with two electrons trapped beside one H were relaxed again too. Five of the nine whose filled level lay over r²SCAN's conduction edge or within 0.3 eV of it gave them to the band, but none of 11 deeper ones. With their electrons kept, their levels moved by 0.05 eV (root mean square; 3% of r²SCAN's gap).", "lab_check": "Nothing that this method gives for defects in this film has been checked against measurements. Against six measured amorphous oxides with Sn or Mg, HSE06's gaps were on average 31% too narrow, and HISS's and DD-PBE0's 12 and 15% off (root mean squares). What follows is of the same method in oxides of In, Ga and Zn alone. We found no measured thermodynamic level or formation energy of this defect in an amorphous film, so those and their trends with composition are unchecked. In crystalline ZnO, r²SCAN makes H on an O site a shallow donor, as is observed. Five of hydrogen's harmonic wavenumbers in crystalline ZnO and In₂O₃ were 5.3% from measured ones in r²SCAN (root mean square, with the stretches' anharmonicity taken out), which just misses our bar of 5%. This defect's two were 8% low and 5% high. HSE06's gap of amorphous InGaZnO₄ is 21% under measured ones, and DD-PBE0's and HISS's are 8 to 9% over.", "cell": {"atoms": "In56 Si4 O92", "side_Å": 12.57, "film's_density_g/cm³": 6.66}, "site": "cell 3, site 81 (In4), an O that was chosen at random, apart from its cell's others", "that_O_in_the_perfect_film": {"its_metals_(and_how_many_O_each_has)": "In at 2.11 Å (6 O), In at 2.14 Å (4 O), In at 2.19 Å (6 O), In at 2.26 Å (6 O)", "Bader_charge_e": -1.27, "electron's_potential_energy_over_the_mean_at_O_eV": -0.48, "atoms_within_3.5_Å_xyz": "O 0.00 0.00 0.00; In 1.30 -1.51 -0.68; In -0.28 1.95 -0.84; In -2.07 -0.55 0.45; In 0.11 0.86 2.09; O -1.58 1.85 0.83; O -1.39 -0.61 2.48; O 2.96 -0.58 0.20; O 1.20 -2.40 1.41; O -2.83 0.32 -1.23; O -0.54 -2.83 -1.16; O 1.79 -0.42 -2.52; O 1.20 2.58 1.39; O -0.72 1.66 -2.85"}, "cell's_gap_eV": {"r²SCAN": 1.12, "HSE06": 2.11, "DD-PBE0": 2.82, "HISS": 3.08, "HSE06, relaxed": 2.18}, "calculated_static_permittivity_in_the_correction": 15.2, "charges": [{"charge": "+1", "starting_structures": "28", "hydrogen_is": "H on metal", "hydrogen": [{"nearest_O_Å": 2.6, "its_metals": "In at 1.94 Å (4 O), In at 2.05 Å (6 O), In at 2.43 Å (5 O)", "Bader_charge_e": -0.49}], "from_the_chosen_site_Å": 0.46, "film's_change": {"furthest_move": "O by 1.25 Å", "move_over_0.5_Å": "18 O and 3 In", "bonds_broken": "14 In–O", "bonds_made": "13 In–O"}, "atoms_within_3.5_Å_xyz": "H 0.00 0.00 0.00; In -0.19 1.92 -0.13; In 1.14 -1.67 -0.35; In -2.21 -0.59 0.81; O -1.60 1.46 1.43; O -1.27 -2.33 -0.15; O 2.62 -0.43 0.54; O 1.63 -0.47 -2.24; O -0.78 1.91 -2.14; O 0.97 2.11 1.97; O 0.90 -2.35 1.75; In -0.16 0.61 3.02; O -2.97 0.30 -0.85; O -1.50 -0.94 2.80; In 0.00 0.34 -3.36", "H's_wavenumbers_cm⁻¹": [1303, 797, 635], "formation_energy_eV": {"r²SCAN": 2.95, "HSE06": 2.93, "DD-PBE0": 3.25, "HISS": 3.65, "HSE06, relaxed": 2.96}, "of_which_the_images'_correction_in_r²SCAN_eV": 0.12, "a_lower_form_one_hop_away": {"hop": "from H on metal to a hydroxyl", "barrier_in_r²SCAN_eV": 1.51, "formation_energy_eV": {"r²SCAN": 2.53, "HSE06": 2.58, "DD-PBE0": 2.92, "HISS": 3.65}}, "to_add_for_a_free_energy_eV": {"note": "Those two gases can't be in equilibrium together. In H₂, water sets a far lower potential for O, which wasn't calculated."}}, {"charge": "0", "starting_structures": "5, of which 5 gave electrons to the conduction band", "no_form": "r²SCAN found none here, and the hybrids weren't tried."}, {"charge": "−1", "starting_structures": "68, of which 41 gave electrons to the conduction band, 3 went to another place or bonding and 3 trapped their charge elsewhere in the film", "hydrogen_is": "H on metal", "hydrogen": [{"nearest_O_Å": 2.614, "its_metals": "In at 1.88 Å (5 O), In at 1.97 Å (5 O)", "Bader_charge_e": -0.48}], "trapped_electrons": {"of_the_highest_filled_level": "In with 4 O has 18% (and gains 0.55 e), In with 4 O has 13% (and gains 0.35 e)", "closest_of_those_metals": "In–In at 2.80 Å, against 3.61 in the perfect film"}, "from_the_chosen_site_Å": 0.42, "film's_change": {"furthest_move": "In by 1.07 Å", "move_over_0.5_Å": "1 In", "bonds_broken": "1 In–O"}, "atoms_within_3.5_Å_xyz": "H 0.00 0.00 0.00; In 1.40 -1.12 -0.56; In -1.89 -0.14 0.54; O -1.24 2.06 1.02; In 0.34 1.30 2.27; O -0.36 -2.54 -1.09; O -1.14 -0.24 2.56; O 1.38 -2.03 1.52; O 2.99 -0.07 0.36; O -2.75 0.55 -1.15; O 1.92 -0.10 -2.40; O -2.26 -2.31 0.74; In -0.84 3.11 -0.88", "H's_wavenumbers_cm⁻¹": [1496, 776, 584], "trapped_electrons'_Kohn–Sham_level_eV": {"r²SCAN": 0.32, "HSE06": -0.05, "DD-PBE0": -0.69, "HISS": -0.41, "HSE06, relaxed": -0.27}, "formation_energy_eV": {"r²SCAN": 4.59, "HSE06": 4.24, "DD-PBE0": 3.96, "HISS": 4.29, "HSE06, relaxed": 4.19}, "of_which_the_images'_correction_in_r²SCAN_eV": 0.07, "to_add_for_a_free_energy_eV": {"for its H, against 0.05 bar of H₂": {"100 °C": 0.29}, "note": "Those two gases can't be in equilibrium together. In H₂, water sets a far lower potential for O, which wasn't calculated."}}], "level_(+1/−1)_from_the_conduction_edge_eV": {"r²SCAN": 0.82, "HSE06": 0.66, "DD-PBE0": 0.35, "HISS": 0.32, "HSE06, relaxed": 0.61}, "that_level_with_the_lower_forms_one_hop_away_eV": {"r²SCAN": 1.03, "HSE06": 0.83, "DD-PBE0": 0.52, "HISS": 0.32}, "stable_charge_at_the_conduction_edge,_before_any_hop": {"r²SCAN": "+1", "HSE06": "+1", "DD-PBE0": "+1", "HISS": "+1", "HSE06, relaxed": "+1"}, "those_methods_agree_on_it": true, "formation_energy_of_this_site's_vacancy_with_no_H,_before_any_settling_elsewhere,_by_charge_eV": {"+2": {"r²SCAN": 2.61, "HSE06": 2.72, "DD-PBE0": 3.36, "HISS": 3.97, "HSE06, relaxed": 2.78}, "0": {"r²SCAN": 3.92, "HSE06": 3.71, "DD-PBE0": 3.74, "HISS": 4.28, "HSE06, relaxed": 3.7}}, "energy_of_filling_it_from_H₂,_for_each_H,_with_electrons_at_the_conduction_edge_eV": {"from charge 0 to +1": {"r²SCAN": -0.97, "HSE06": -0.78, "DD-PBE0": -0.49, "HISS": -0.63, "HSE06, relaxed": -0.75}, "from charge +2 to +1": {"r²SCAN": 0.35, "HSE06": 0.21, "DD-PBE0": -0.11, "HISS": -0.32, "HSE06, relaxed": 0.18}}, "notes": ["At charge +1, the film doesn't go back once the defect is undone, but in r²SCAN stays 0.08 eV over where it began.", "At charge −1, in r²SCAN, HSE06 and relaxed HSE06, the highest filled level lies over the conduction edge or within 0.3 eV of it, so in a larger cell the band may take its electrons.", "At charge −1, a start whose charge was trapped further off, and so doesn't count as this defect's, lay 0.3 eV lower in the search."], "note_on_the_runs": "A run of rough relaxations has up to four, with the time of all and the steps of the longest.", "run_times": ["rough r²SCAN relaxations of a search, in our DFT code, 47 runs (152 atoms): 55 to 2,282 s each on 4 vCPUs (AMD EPYC, Intel Xeon).", "relaxations with a learned potential, and not DFT, 2 runs (152 atoms): 4 to 18 s each on one shared H100.", "r²SCAN relaxation and single point, in our DFT code, 4 runs (152 atoms): 205 to 412 s each on 8 vCPUs (AMD EPYC, Intel Xeon).", "single points in HSE06, DD-PBE0, HISS, with the search for lower states, in our DFT code, 3 runs (152 atoms): 863 to 2,003 s each on 16 vCPUs (Intel Xeon).", "HSE06 relaxation and single point, in our DFT code, 3 runs (152 atoms): 571 to 930 s each on 16 vCPUs (Intel Xeon).", "r²SCAN force constants by finite differences, in our DFT code, 3 runs (152 atoms): 175 to 233 s each on 8 vCPUs (AMD EPYC, Intel Xeon).", "the molecule O₂ in each method, in our DFT code (2 atoms): 72 s on one H200.", "the molecule H₂ in each method, in our DFT code (2 atoms): 55 s on one H200.", "single points in r²SCAN, HSE06, DD-PBE0, HISS, with the search for lower states, in our DFT code (152 atoms): 110 s on one H100.", "single points in HSE06, with the search for lower states, in our DFT code (152 atoms): 41 s on one H100."]}